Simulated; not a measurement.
{"formula": "CrW3O12", "space_group": "P1", "property": "Seebeck coefficient against doping and temperature", "of": {"carriers": "holes"}, "method": {"name": "Boltzmann equation at a constant relaxation time, on HSE06's bands with spin–orbit coupling, as our own script fitted them to its levels and r²SCAN's", "program": "The DFT code and BoltzTraP2 26.3.1", "known_error": "In our only tests with gaps over 1 eV in r²SCAN, on three oxides and TiCoSb, whose gaps reach 2.2 eV, it fell short of all 14 measured coefficients, typically by a third."}, "notes": ["BoltzTraP2 interpolated the bands from 433 k-points that symmetry leaves distinct, and misses further points near the edges by about 1 meV.", "Each mass is that of one parabolic band with as many holes and the same conductivity or Seebeck coefficient.", "The values without an axis are for grains of all orientations side by side. In so low a symmetry the axes are the conductivity's principal ones, which are found anew at each doping and temperature.", "While one sign of carrier conducts, the coefficient depends on how the relaxation time changes with energy, and not on its length. The second set of values has scattering in proportion to the density of states, which in doped crystals missed measurements by more, nearly always falling short, and sometimes had the wrong sign.", "Doping only moves the Fermi level in the static crystal's bands, which is crude at 10²¹ per cm³. Phonon drag and polarons are left out, and whether the crystal can be so doped or so heated isn't calculated.", "The remaining notes are on the crystal's structure and ground state.", "The gap in r²SCAN is typically 20 to 30% too narrow, by our tests."], "caution": "Some of these results are doubtful; see the notes after them.", "structure": {"cell": {"a": 5.226, "b": 5.381, "c": 7.284, "alpha": 88.44, "beta": 89.94, "gamma": 90.11}, "sites": [["Cr", "1a", 0, 0, 0], ["W", "1a", 0.0127, 0.1208, 0.4999], ["W", "1a", 0.4882, 0.5011, 0.03], ["W", "1a", 0.4954, 0.623, 0.5312], ["O", "1a", 0.0766, 0.0767, 0.2668], ["O", "1a", 0.2016, 0.3456, 0.9892], ["O", "1a", 0.2163, 0.8072, 0.5711], ["O", "1a", 0.2714, 0.8592, 0.9802], ["O", "1a", 0.2862, 0.3048, 0.5644], ["O", "1a", 0.4299, 0.5905, 0.2765], ["O", "1a", 0.5778, 0.5771, 0.7829], ["O", "1a", 0.7022, 0.2602, 0.0708], ["O", "1a", 0.7228, 0.8685, 0.4945], ["O", "1a", 0.783, 0.3665, 0.4892], ["O", "1a", 0.8049, 0.7802, 0.064], ["O", "1a", 0.9179, 0.0669, 0.7876]], "relaxed_in": "r²SCAN", "starting_structure": "a calculated one from the Alexandria database"}, "values": {"net_doping_per_cm3": [1e+18, 1e+19, 1e+20, 1e+21], "seebeck_coefficient_microvolt_per_K": {"300 K": [695, 498, 306, 152], "600 K": [814, 616, 419, 231], "900 K": [858, 660, 462, 266]}, "seebeck_coefficient_with_scattering_by_density_of_states_microvolt_per_K": {"300 K": [600, 403, 213, 75], "600 K": [728, 530, 335, 163], "900 K": [798, 600, 403, 216]}, "seebeck_coefficient_by_axis_microvolt_per_K": {"best conducting": {"300 K": [687, 489, 297, 140], "600 K": [797, 599, 402, 214], "900 K": [842, 644, 446, 251]}, "second": {"300 K": [682, 484, 292, 143], "600 K": [820, 622, 426, 243], "900 K": [875, 677, 479, 285]}, "third": {"300 K": [785, 588, 397, 213], "600 K": [854, 656, 457, 255], "900 K": [870, 671, 473, 271]}}, "conductivity_over_relaxation_time_1e18_per_ohm_m_s": {"300 K": [0.0095, 0.095, 0.94, 8.4], "600 K": [0.0082, 0.082, 0.82, 7.9], "900 K": [0.0073, 0.073, 0.73, 7.2]}, "conductivity_over_relaxation_time_by_axis_1e18_per_ohm_m_s": {"best conducting": {"300 K": [0.017, 0.17, 1.6, 14], "600 K": [0.013, 0.13, 1.3, 12], "900 K": [0.011, 0.11, 1.1, 10]}, "second": {"300 K": [0.0091, 0.091, 0.89, 7.2], "600 K": [0.0074, 0.074, 0.74, 7.1], "900 K": [0.0071, 0.071, 0.71, 7.0]}, "third": {"300 K": [0.0029, 0.029, 0.3, 4.1], "600 K": [0.0044, 0.044, 0.44, 4.7], "900 K": [0.0044, 0.044, 0.44, 4.4]}}, "fermi_level_below_the_valence_band_top_eV": {"300 K": [-0.14, -0.08, -0.02, 0.07], "600 K": [-0.35, -0.23, -0.11, 0.02], "900 K": [-0.58, -0.4, -0.22, -0.03]}, "conductivity_mass_in_electron_masses": {"300 K": [3.0, 3.0, 3.0, 3.3], "600 K": [3.4, 3.4, 3.5, 3.6], "900 K": [3.8, 3.8, 3.8, 3.9]}, "seebeck_mass_in_electron_masses": {"300 K": [4.8, 4.8, 5.0, 6.2], "600 K": [6.0, 6.0, 6.0, 6.2], "900 K": [5.6, 5.6, 5.6, 5.6]}, "highest_power_factor_over_relaxation_time_1e10_W_per_m_K2_s": {"300 K": 20, "600 K": 42, "900 K": 51}, "doping_at_that_power_factor_per_cm3": {"300 K": 1e+21, "600 K": 1e+21, "900 K": 1e+21}, "seebeck_coefficient_at_that_power_factor_microvolt_per_K": {"300 K": 152, "600 K": 231, "900 K": 266}, "gap_of_these_bands_eV": 2.95}, "ground_state": {"method": "r²SCAN", "program": "dft", "energy_above_hull_meV_per_atom": 60, "magnetic_order": "none"}, "notes_on_the_results": {"notes": ["The bands are r²SCAN's, corrected by a fit to HSE06's own levels at 44 k-points. Near the edges the fit misses a point that is left out of it by about 4 meV, on average.", "The bands have a gap of 2.95 eV, against a gap of 1.97 eV in r²SCAN with spin–orbit coupling.", "Within 0.3 eV of their top, the valence bands have maxima at Γ (one valley), at Γ (one valley, 0.07 eV lower), at Γ (one valley, 0.15 eV lower) and at the zone-boundary point k = (0.5, −0.5, 0) (one valley, 0.16 eV lower). Here k is in the reciprocal axes of the conventional cell. Valleys with a barrier of under 15 meV between them count as one.", "The highest power factor is sought among the dopings of 10¹⁷ to 10²¹ per cm³ that give the coefficient the carriers' own sign, and leave the Fermi level within 0.5 eV of the gap. At 300, 600 and 900 K it is still rising at one of those limits."]}, "run_times": {"this_property": ["r²SCAN+SOC single point with band energies, 7 runs (16 atoms, 48 k-points): from 20 s (bands at 14 k-points) to 2.7 min (bands at 101 k-points) on 16 vCPUs (Intel Xeon), summing to 7.9 min.", "Gaussian-process model of a hybrid's correction to the bands, 3 runs: 3 to 7 s each on 4 vCPUs (AMD EPYC), summing to 15 s.", "HSE06+SOC single point with band energies, 2 runs (16 atoms, 24 k-points, light settings): 4.3 min (bands at 18 k-points) and 6.3 min (bands at 12 k-points) on 16 vCPUs (Intel Xeon).", "BoltzTraP2, band interpolation and Boltzmann transport (16 atoms, 32 bands, 433 irreducible k-points): 12 s on 4 vCPUs (AMD EPYC).", "BoltzTraP2, band interpolation and search for valleys (16 atoms, 32 bands, 433 irreducible k-points): 9 s on 4 vCPUs (AMD EPYC).", "Together these used 5.0 vCPU-hours."]}}